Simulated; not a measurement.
{"formula": "Ca4TbO(BO3)3", "space_group": "Cm", "property": "elastic stiffness", "method": {"name": "r²SCAN, from the stresses under strains of about 1% with the atoms relaxed, at 0 K", "program": "our DFT code", "known_error": "In our tests of r²SCAN on semiconductors and insulators without moments, the bulk modulus was typically 6% from the measured one (167 crystals), and the shear modulus 4%, mostly too high (57)."}, "notes": ["The constants are the independent ones, in Voigt's notation, with x along a and y in the plane of a and b.", "The first three moduli are a polycrystal's, as Hill's means of Reuss's and Voigt's bounds, and they give the sound speeds and the Debye temperature. The hydrostatic bulk modulus is a single crystal's, in the limit of zero pressure. The minimum conductivity is Cahill's estimate of what vibrations alone would carry in the same solid fully disordered, at high temperature, and isn't the crystal's.", "An elastically stable crystal can still have unstable vibrations.", "With 4f held in the core, any softening from those electrons' order or their response to a strain is left out. In our tests on 19 such crystals of trivalent lanthanides, eight of them elements, the bulk modulus was typically 4% from the measured one.", "The remaining notes are on the crystal's structure and ground state.", "Tb is calculated as trivalent, with its 4f electrons held in the core, so their moment and levels are left out. Its PAW file is pslibrary's, regenerated with an added f projector that was set by agreement with VASP.", "Tb's filled 4f level can really lie above the anions' bands, and narrow the gap greatly.", "The gap in r²SCAN is usually too narrow, unless a real 4f level lies inside it."], "values": {"bulk_modulus_GPa": 110, "shear_modulus_GPa": 44.6, "young_modulus_GPa": 118, "poisson_ratio": 0.32, "elastically_stable": true, "elastic_constants_GPa": {"C11": 179, "C12": 70.1, "C13": 85.6, "C22": 183, "C23": 71.8, "C33": 169, "C44": 28.5, "C55": 46.4, "C66": 54.2, "C15": 4.3, "C25": 0.4, "C35": 4.5, "C46": 4.6}, "density_g_per_cm3": 3.8, "hydrostatic_bulk_modulus_GPa": 109, "bulk_modulus_bounds_GPa": [109, 110], "shear_modulus_bounds_GPa": [43.1, 46.1], "universal_anisotropy_index": 0.35, "bulk_over_shear_modulus": 2.46, "young_moduli_along_x_y_z_GPa": [129, 144, 119], "linear_compressibilities_along_x_y_z_per_TPa": [2.86, 3.14, 3.14], "longitudinal_sound_speed_km_per_s": 6.66, "transverse_sound_speed_km_per_s": 3.42, "mean_sound_speed_km_per_s": 3.83, "debye_temperature_K": 493, "minimum_lattice_thermal_conductivity_W_per_m_K": 1.4}, "structure": {"cell": {"a": 8.064, "b": 15.968, "c": 3.536, "beta": 101.28}, "sites": [["Ca", "4b", 0, 0.1122, 0], ["Ca", "4b", 0.1215, 0.3171, 0.3268], ["Tb", "2a", 0.3605, 0, 0.6739], ["B", "2a", 0.7324, 0, 0.3723], ["B", "4b", 0.309, 0.1938, 0.7545], ["O", "2a", 0.1879, 0, 0.0945], ["O", "2a", 0.5581, 0, 0.2757], ["O", "4b", 0.1508, 0.1722, 0.5574], ["O", "4b", 0.3188, 0.4252, 0.4205], ["O", "4b", 0.3298, 0.2683, 0.9521], ["O", "4b", 0.4458, 0.1414, 0.75]], "relaxed_in": "r²SCAN", "starting_structure": "a calculated one from the Open Quantum Materials Database"}, "ground_state": {"method": "r²SCAN", "program": "our DFT code", "energy_above_hull_meV_per_atom": 2, "magnetic_order_without_4f_moments": "none"}, "run_times": {"this_property": ["Our DFT code, r²SCAN relaxation in a fixed cell for the elastic constants, 9 runs (18 atoms, 84 k-points): from 16 s (3 steps) to 40 s (6 steps) on 16 vCPUs (AMD EPYC), summing to 3.8 min."]}}